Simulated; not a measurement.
{"formula": "NaVCl3", "space_group": "C2/c", "property": "orbital make-up of the electronic states", "method": {"name": "r²SCAN+U (U = 1 eV on V), with Löwdin's projections of the states", "program": "our DFT code", "known_error": "In our tests on eleven compounds of Cr to Ni, VASP's U, which acts on other orbitals than our DFT code's, gave the d states 1 to 9 points more of the valence edge, in one made the lowest empty state another band's, and moved the d states' centre up by up to 0.4 eV and the anion's p down by up to 0.6 in the five where those were compared, while another choice of orbitals often changes a share by 10 to 60% of itself."}, "notes": ["Our DFT code projects the states on free atoms' orbitals, made orthogonal by Löwdin's method, and our own script averages over energy, so counts and shares are approximate.", "A shell's centre is the mean energy of the middle 80% of its filled states, over all its element's atoms, and its marks are the means around their 10% and 90% points. Its count includes its share of the bonds, so a formally empty shell has one too.", "Energies are from the valence-band top, and states are counted down to −17 eV. A shell may have gaps between its marks, so its centre is a mean and needn't be a level. Weight in a distant band can pull a mark far out, and the centre too.", "The U lowers the filled states of the shell that it acts on and raises the empty ones, so these figures depend on its size.", "The shares of the highest filled and the lowest empty state are means over any states that are degenerate with them. Those within 0.3 eV can differ, since a flatter band nearby can outweigh that state.", "The rest of the states lies in shells that aren't named, such as most elements' outer s, or in no orbital, as between the atoms. Most metals' empty p shells aren't projected on, so their neighbours' counts and shares take in part of that weight.", "The remaining notes are on the crystal's structure and ground state.", "In our tests on five chlorides and bromides, the gap in r²SCAN with a U was up to 1.5 eV too narrow.", "r²SCAN+U can choose the wrong magnetic order, or give one to a crystal that really has none."], "structure": {"cell": {"a": 13.153, "b": 11.011, "c": 6.483, "beta": 99.91}, "sites": [["Na", "4e", 0, 0.1088, 0.25], ["Na", "4e", 0, 0.7113, 0.25], ["V", "8f", 0.2452, 0.0816, 0.9998], ["Cl", "8f", 0.1287, 0.0729, 0.64], ["Cl", "8f", 0.1398, 0.2537, 0.1055], ["Cl", "8f", 0.1516, 0.4249, 0.6428]], "relaxed_in": "r²SCAN+U (U = 1 eV on V)", "starting_structure": "a calculated one from the Alexandria database"}, "values": {"filled_shells": {"V 3d": {"electrons_per_atom": 3.6, "centre_eV": -0.83, "lower_mark_eV": -4.2, "upper_mark_eV": 0.0}, "Cl 3p": {"electrons_per_atom": 5.6, "centre_eV": -3.6, "lower_mark_eV": -4.9, "upper_mark_eV": -2.5}}, "shares_within_0.3_eV_of_the_valence_band_top_percent": {"V 3d": 87, "Cl 3p": 11, "the rest": 1}, "shares_within_0.3_eV_of_the_conduction_band_bottom_percent": {"V 3d": 81, "Cl 3p": 11, "the rest": 8}, "shares_of_the_highest_filled_state_percent": {"V 3d": 85, "Cl 3p": 14, "the rest": 1}, "shares_of_the_lowest_empty_state_percent": {"V 3d": 80, "Cl 3p": 9, "the rest": 12}}, "ground_state": {"method": "r²SCAN+U", "program": "our DFT code", "energy_above_hull_meV_per_atom": 37, "magnetic_order": "antiferromagnetic"}, "notes_on_the_results": {"notes": ["The remaining notes are on the crystal's structure and ground state.", "Another structure of this formula, one built by analogy in space group R-3, lies 19 meV per atom below the crystal."]}, "run_times": {"this_property": ["Our DFT code, r²SCAN+U single point with density of states (20 atoms, 36 k-points, 441-point k-mesh for the density of states, spin-polarised): 4.6 min on 16 vCPUs (Intel Xeon)."]}}